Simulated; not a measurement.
{"formula": "NdFeO3", "space_group": "Pnma", "property": "the band gap in LAK, TASK, mTASK or HLE17, semilocal stand-ins for a hybrid", "method": {"name": "a meta-GGA made for gaps, starting from the crystal as relaxed in r²SCAN+U (U = 2.5 eV on Fe)", "program": "VASP 6.6.1", "settings": {"functional": "LAK"}, "run_in": "LAK", "in_general": "Each meta-GGA is self-consistent on the ground state's structure and magnetic order, without spin–orbit coupling. Against measured gaps, our mean signed errors for s–p semiconductors and for insulators over 4.5 eV were: TASK +0.1 and −0.5 eV, mTASK +0.4 and +0.5, LAK −0.2 and −2.4, HLE17 −0.3 and −1.7, and r²SCAN −0.6 and −2.5. All were low for oxides with empty d shells, and TASK averaged −0.7 in oxides and fluorides. VASP gives the levels, and our own scripts find the band edges. Any check in GPAW calls Libxc through a wrapper of our own for LAK and HLE17, and makes some of its PAW files afresh.", "caveats": ["Our PAW files hold the 4f electrons of Nd in the core, as those of a trivalent ion, so its 4f moments and levels are left out unless a method treats that shell by name."]}, "structure": {"cell": {"a": 5.62, "b": 7.786, "c": 5.458}, "sites": [["Nd", "4c", 0.0526, 0.25, 0.4872], ["Fe", "4a", 0, 0, 0], ["O", "4c", 0.4758, 0.25, 0.5879], ["O", "8d", 0.2065, 0.5468, 0.7064]], "relaxed_in": "r²SCAN+U (U = 2.5 eV on Fe)", "starting_structure": "a measured one from the Crystallography Open Database"}, "values": {"band_gap_in_LAK_in_eV": 2.13, "excess_of_the_least_direct_gap_over_the_band_gap_in_LAK_in_eV": 0}, "notes_on_the_results": {"notes": ["Band gap in LAK, by VASP, on the structure and in the magnetic order that r²SCAN+U gave: 2.13 eV, direct, at the zone-boundary point k = (0, 0.5, 0.5). Here k is in the reciprocal axes of the conventional cell.", "Band gap in r²SCAN+U itself, by our DFT code in the ground state: 2.69 eV, direct, at the zone-boundary point k = (0, 0.5, 0.5).", "Moments within atomic spheres in LAK: Fe 3.89 μB (r²SCAN+U has 3.93)."]}, "run_times": {"this_calculation": ["VASP, LAK ground state and band-edge search, including its r²SCAN start (20 atoms, 36 k-points, spin-polarised): 50 min on 16 vCPUs (AMD EPYC)."]}}